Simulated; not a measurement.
{"formula": "Li2WO4", "space_group": "R-3", "property": "relaxed structure and ground state", "method": {"name": "SCAN", "program": "VASP 6.6.1", "in_general": "The crystal is relaxed with density functional theory in VASP, a plane-wave PAW code, using SCAN, a meta-GGA functional, with spin. DFT starts from a learned potential's guess (PET-MAD or PET-OMat) where that lies near the starting structure, and from the starting structure too where the guess goes far. A few collinear magnetic orders are tried wherever a moment survives, and the relaxation keeps the starting symmetry unless such an order lowers it. All this is at 0 K, for perfectly ordered crystals, without zero-point energy, spin–orbit coupling, a Hubbard U or long-range dispersion forces. VASP gives the energies, forces and stresses, and our own optimiser moves the atoms and the cell, with the stress corrected for the finite cutoff."}, "structure": {"cell": {"a": 14.299, "c": 9.53}, "sites": [["Li", "18f", 0.0194, 0.2114, 0.4136], ["Li", "18f", 0.0246, 0.2153, 0.085], ["W", "18f", 0.0206, 0.2159, 0.7493], ["O", "18f", 0.0007, 0.3286, 0.7477], ["O", "18f", 0.0919, 0.217, 0.9033], ["O", "18f", 0.0889, 0.2148, 0.5943], ["O", "18f", 0.0981, 0.2069, 0.2496]], "relaxed_in": "SCAN", "starting_structure": "a measured one from the Crystallography Open Database", "before_relaxation": {"space_group": "R-3", "cell": {"a": 14.361, "c": 9.602}, "sites": [["Li", "18f", 0.014, 0.205, 0.409], ["Li", "18f", 0.027, 0.214, 0.089], ["W", "18f", 0.0204, 0.2157, 0.7493], ["O", "18f", 0.001, 0.3285, 0.7498], ["O", "18f", 0.0909, 0.2147, 0.9007], ["O", "18f", 0.097, 0.2205, 0.5972], ["O", "18f", 0.0995, 0.2112, 0.25]]}}, "values": {"volume_Å3_per_atom": 13.39, "density_g_per_cm3": 4.64, "formation_energy_eV_per_atom": -2.429, "band_gap_eV": 5.68, "least_direct_gap_eV": 5.73, "magnetic_order": "none"}, "measured": ["Measured at an unlisted temperature: a = 14.361 Å and c = 9.602 Å (Zachariasen and Plettinger, Acta Crystallographica 14, 229, 1961; COD 2310515). The relaxed volume is 1.6% smaller. In the measured cell, the relaxed fractional coordinates put every atom within 0.11 Å of its measured place."], "notes_on_the_results": {"notes": ["Relaxed Li₂WO₄: space group R-3, 42 atoms in the primitive cell, 13.39 Å³ per atom, 4.64 g/cm³", "Neighbours: Li1 and Li2 have 4 O at 1.92 to 1.98 Å [LiO₄ tetrahedron, angles 99 to 116°]. W has 4 O (2 at 1.77 and 2 at 1.78 Å) [WO₄ tetrahedron]. O1, O2, O3 and O4 have 1 W at 1.77 to 1.78 Å and 2 Li at 1.92 to 1.98 Å. The shortest Li–Li distance is 3.13 Å and Li–W 3.20 Å.", "Formation energy: −2.429 eV per atom, from bcc Li (space group Im-3m), bcc W (space group Im-3m) and O₂ molecules.", "Magnetism: no moments survive from a start with parallel spins.", "Band gap (SCAN): 5.68 eV, indirect, from Γ to a point near the zone-boundary point k = (1, 0, 0). The least direct gap is 5.73 eV, at a point near k = (0.04, 0.87, 0.02). Here k is in the reciprocal axes of the conventional cell."]}, "run_times": {"this_calculation": ["The learned potential PET-MAD, first guess at the structure, which DFT may not use (42 atoms): 15 s on 4 vCPUs (AMD EPYC).", "VASP, SCAN single point, 2 runs (42 atoms): 9.7 min (2×2×2 k-mesh, spin-polarised, light settings) and 20 min (54 k-points) on 16 vCPUs (AMD EPYC).", "The learned potential PET-OMat, finite-difference Hessian to precondition DFT's relaxation (42 atoms): 13 s on 4 vCPUs (Intel Xeon).", "VASP, SCAN relaxation (42 atoms, 2×2×2 k-mesh, 7 steps): 32 min on 16 vCPUs (AMD EPYC).", "VASP, SCAN single point with band energies (42 atoms, 3×3×3 k-mesh, bands at 90 k-points): 49 min on 16 vCPUs (AMD EPYC).", "Together these used 29 vCPU-hours."]}}